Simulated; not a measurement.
{"formula": "InPO4", "space_group": "Cmcm", "property": "dielectric response", "method": {"name": "r²SCAN perturbation theory, at 0 K", "program": "dft", "known_error": "In our tests against measurements, in r²SCAN, electronic permittivities of main-group and closed-shell compounds were typically 4% too high (65 crystals), and static ones under 20 were 4% off (85, mostly measured at room temperature)."}, "notes": ["The indices and the reflectance, at normal incidence, hold well below the gap and above the vibrations, and the polarisability is by Clausius and Mossotti's relation. A single permittivity is a mean over directions, and the single index and the reflectance follow from the mean electronic permittivity. The principal indices are listed lowest first, and the birefringence is their spread.", "Tensors have x along a and y in the plane of a and b, and a Born tensor is that of the atom at its site's listed position, with a row for each direction of the field. An element's sites are numbered in the structure's order.", "The listed frequencies are harmonic, at Γ and transverse, with each degenerate set given once. Stability away from Γ wasn't calculated.", "The remaining notes are on the crystal's structure and ground state.", "The gap in r²SCAN is typically 20 to 30% too narrow, by our tests."], "structure": {"cell": {"a": 5.334, "b": 8.029, "c": 6.813}, "sites": [["In", "4a", 0, 0, 0], ["P", "4c", 0, 0.3528, 0.25], ["O", "8f", 0, 0.2537, 0.0609], ["O", "8g", 0.2389, 0.4666, 0.25]], "relaxed_in": "r²SCAN", "starting_structure": "a measured one from the Crystallography Open Database"}, "values": {"static_permittivity": 8.54, "electronic_permittivity": 3.04, "ionic_permittivity": 5.5, "refractive_index": 1.74, "principal_refractive_indices": [1.73, 1.75, 1.751], "birefringence": 0.021, "reflectance_below_the_gap": 0.073, "electronic_polarisability_Å3_per_formula_unit": 7.05, "static_permittivity_tensor": [[11.8, 0, 0], [0, 6.15, 0], [0, 0, 7.71]], "electronic_permittivity_tensor": [[2.99, 0, 0], [0, 3.07, 0], [0, 0, 3.06]], "born_charges_e": [{"site": "In", "mean": 3.48, "tensor": [[3.27, 0, 0], [0, 3.5, -0.37], [0, 0.36, 3.65]]}, {"site": "P", "mean": 3.7, "tensor": [[4.13, 0, 0], [0, 3.7, 0], [0, 0, 3.27]]}, {"site": "O1", "mean": -1.68, "tensor": [[-1.14, 0, 0], [0, -2.07, -0.76], [0, -0.67, -1.82]]}, {"site": "O2", "mean": -1.91, "tensor": [[-2.56, -0.83, 0], [-0.87, -1.53, 0], [0, 0, -1.64]]}], "infrared_active_frequencies_cm-1": [116, 129, 175, 228, 243, 300, 385, 464, 527, 538, 638, 914, 940, 1067, 1122], "permittivity_that_each_adds": [1.55, 0.23, 0.83, 0.25, 0.97, 0.35, 0.23, 0.09, 0.05, 0.09, 0.13, 0.35, 0.09, 0.16, 0.14], "other_optical_frequencies_cm-1": [91, 165, 192, 218, 242, 246, 300, 400, 426, 466, 477, 538, 541, 662, 898, 943, 1044, 1167], "highest_polar_longitudinal_frequency_cm-1": 1202}, "measured": ["Measured: refractive index 1.623 (orthorhombic, greatest principal value).", "Measured: refractive index 1.618 (orthorhombic, middle principal value)."], "ground_state": {"method": "r²SCAN", "program": "dft", "energy_above_hull_meV_per_atom": 0, "magnetic_order": "none"}, "notes_on_the_results": {"notes": ["Of the 5.50 that the ions add to the mean permittivity, 1.55 comes from the vibration at 116 cm⁻¹ (kinetic energy 82% O and 15% In), 0.97 from that at 243 cm⁻¹ (69% O and 27% In) and 0.83 from that at 175 cm⁻¹ (51% In, 31% O and 18% P). The polar vibrations' mean frequency, weighted by what each adds and taken over inverse squares, is 172 cm⁻¹.", "The lowest optical vibration's kinetic energy is 91% In, and the highest one's 58% O and 42% P.", "The structure's symmetry forbids piezoelectricity."]}, "run_times": {"this_property": ["r²SCAN DFPT Γ-point phonons, permittivity and Born charges with their ground state (12 atoms, 60 k-points, 240-point k-mesh for the field's response in a reduced basis): 1.9 min on 16 vCPUs (AMD EPYC)."]}}